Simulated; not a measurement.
{"property": "capture of carriers at a defect's level", "host": "monoclinic HfO₂", "formula": "HfO2", "space_group": "P2_1/c", "defect": "Si on a site of Hf next to a vacancy of O", "symbol": "Si_Hf–v_O", "level": "(0/-1)", "lies_on": "site 2 of O's 2 kinds (3 Hf at a mean 2.08 Å in the crystal)", "series": ["Capture at the levels of Si_Hf–v_O in monoclinic HfO₂", "Capture at the (0/-1) level of Si_Hf in monoclinic HfO₂, alone and with a neighbouring defect", "Capture at the (0/-1) level of v_O in monoclinic HfO₂, alone and with a neighbouring defect"], "method": "Every value is calculated by DFT, and not measured, in our plane-wave PAW DFT code. Each is under its method's name: the screened hybrid HSE06; DD-r²SCAN, which is r²SCAN with a share of 1/ε∞ = 0.22 of unscreened exact exchange; the middle-range hybrid HISS; or plain r²SCAN, whose gap is too narrow. The cell has 144 sites, on r²SCAN's lattice, with one mean-value k-point and smooth cutoffs centred on 510 eV (HSE06 and HISS) and 540 eV (DD-r²SCAN and r²SCAN). Each charge's start came from a search of many sites, shapes and spins in r²SCAN and HSE06, on an earlier build. HSE06 relaxed those starts. To find two states that a downhill path joins, one charge's structure is then given the other charge and relaxed. Each method relaxed both states at those spins, and followed each along the line through the minima, with closed shells kept unpolarised. Lower electronic states were searched for at both minima's structures, and not at the other points. The points take a looser SCF tolerance than the default, which moved a test's energy by under 0.2 meV. Where the carrier leaves its orbital on the defect, the difference of the two curves is extended as a straight line. Levels have Kumagai and Oba's correction (Phys. Rev. B 89, 195205), and count from that method's own band edges. The ions beyond the cell are added, as a second vibration that a point charge displaces, to the relaxation energies, Huang–Rhys factors, light, barriers and cross-sections. Cross-sections follow Alkauskas, Yan and Van de Walle (Phys. Rev. B 90, 075202), on each method's anharmonic curves. All take HSE06's electron–phonon coupling with the bands within 26 meV of the edge, uncorrected for the cell's charge, and a point charge's Sommerfeld factor at HSE06's harmonic mean mass. That analysis is by our own code. There is no spin–orbit coupling, dispersion term, vibrational entropy or narrowing of the gap by vibrations.", "lab_check": {"result": "This kind missed most of the marks that were set before it was compared with measurements. Only its levels passed. The figures are HSE06's, mostly for Si, Ge and GaN, and no gate oxide or silicon nitride was checked.", "levels": "Passed in HSE06 and DD-r²SCAN, and missed in the other two. 55 of 57 were found, and missed by 0.13 eV on average (10% of the gap), and by up to 0.67. DD-r²SCAN's missed by 0.13, HISS's by 0.18 and r²SCAN's by 0.28. Differences within a host missed by 0.14 eV, which is 90% of their mean size, though those over 0.2 eV had the right sign in 93% of pairs. The only three in oxides (Ga₂O₃ and ZnO) were all about 0.4 eV too shallow (34 to 71% of their depth). HSE06's gaps of GaN and AlN are 8% too narrow, and the other hybrids' 5 to 16% too wide. Oxides' gaps may be further off.", "relaxation_energies": "Missed. 20 were too large by 0.17 eV on average (53% of the measured mean), as an offset and not a factor, and the other hybrids' were larger still. In GaN about 0.07 eV of that comes from how the measured ones are defined. Changes within a host were good to 28%, and those over 0.1 eV had the right sign in 96% of pairs. Ten phonon energies were 37% too low, largely as they leave out the ions beyond the cell.", "light": "Missed. All 16 energies were too low, by 0.45 eV on average (17%; DD-r²SCAN's missed by 12% and HISS's by 11%) and by up to 1.3 in ZnO, though changes over 0.2 eV within a host all had the right sign. Ten widths in GaN were within 11% on average, but their order was unreliable.", "cross_sections": "Missed badly. 30 of 44 got a value. The 16 that release under three times their relaxation energy were off by a median factor of 10, and by up to 10⁵. The other 14 were off by a median factor of about 6,000, and by up to 10¹⁰ or more, nearly all too low, as were all 7 at attractive centres.", "barriers": "Missed. The cross-sections' own had a value for only 11, which missed by 0.02 eV on average, or as much as their size. Of the 16 classical barriers on the curves, 8 were under 0.1 eV, and the rest were 0.12 to 2.3 eV. So a high barrier or a small cross-section here doesn't show that the real capture is slow."}, "known_error": "A random sample, of 69 levels of 25 defects, was repeated in HSE06 in a cell about twice as large, at one k-point. In gaps over 2 eV the levels moved by 0.3% of the gap on average, the relaxation energies by 1.5% of their mean and the barriers by 5% of theirs. In narrower gaps those were 1.3%, 7% and 27%, the last mostly in a few cases. Cross-sections typically moved under twofold, but at worst by over 10⁵ (in Ge). By the later, fuller set of those repeats, about one in nine distances between the minima, and one in seven Huang–Rhys factors, moved by 10% or more. Searching 26 crossings in all coordinates changed their barriers by about 20% of their mean, and lowered 5 by over 0.1 eV. In a small cell, VASP's HSE06 repeated 172 sums of the two relaxation energies to 0.3% of their mean in the wider gaps, and to 0.5% in the narrower. In one more it ended in another electronic state, and was 55% higher. A barrier that rests on an extended curve is rough. Searching 61 defects again, with three times the random moves, found a lower state at 7 of their 183 stable charges (4%).", "definitions": "Q is the mass-weighted distance along the straight line from the higher charge's minimum (x = 0) to the lower's (x = 1). A charge's relaxation energy is its energy at the other's structure above its own minimum. Its phonon energy is from the cell's curvature along Q about that minimum, and its Huang–Rhys factor counts the phonons in its relaxation. A barrier on the curves is the least classical energy at which the two states meet, with the carrier at its band's edge. Tunnelling or a crossing off the line can make a real activation energy far lower, and a repulsive centre's field adds to it. Marcus's is (released − λ)²/4λ, for the mean relaxation energy λ, where the two are within twofold. A capture is inverted if it releases more than the final charge's relaxation energy. Light's energies are vertical ones, between the level and that band's edge. They're given where they lie in the gap and both charges keep the carrier on the defect, and don't show that it glows. A width is at half height, for a Gaussian. It takes one vibration along the line for all those in the cell, and so is narrower than they would give wherever soft and stiff ones both take part. A cross-section is for direct capture by many phonons alone, into one final structure, and is the coefficient over √(3kT/m), with the density-of-states mass. It leaves out capture through excited or hydrogen-like states, other vibrations, Auger capture and light, so a real one can be far larger. The carrier is taken to be in its band, though many oxides trap holes by themselves. A host's atom between the sites, with an empty site beside it, has sometimes just swung aside by about 1 Å, with its bonds whole. A small v is a vacancy.", "notes_with_values_in_HSE06_unless_they_name_another_method": ["In this host HSE06 traps a hole with no defect, about 0.11 eV from its band's edge. So a defect binds one only by as much as its level is deeper than that.", "Some of these results are doubtful; see the notes after them."], "band_gap_eV": {"HSE06": 5.72, "DD-r²SCAN": 6.58, "HISS": 6.58, "r²SCAN": 4.59}, "level_above_valence_band_eV": {"HSE06": 4.57, "DD-r²SCAN": 4.98, "HISS": 5.21, "r²SCAN": 3.68}, "distance_between_the_minima_u½Å": {"HSE06": 5.43, "DD-r²SCAN": 5.5, "HISS": 5.55, "r²SCAN": 5.36}, "longest_move_of_an_atom_Å": {"HSE06": 0.63, "DD-r²SCAN": 0.64, "HISS": 0.65, "r²SCAN": 0.62}, "part_of_each_relaxation_energy_from_ions_beyond_the_cell_eV": 0.28, "states": [{"charge": 0, "net_spin_μB": 0, "structure_in_HSE06": "One Si lies 0.67 Å from a 7-fold site of Hf, with 3 O at 1.70 to 1.81 Å. A 3-fold site of O is empty, 1.92 Å from the Si.", "relaxation_energy_eV": {"HSE06": 1.19, "DD-r²SCAN": 1.23, "HISS": 1.29, "r²SCAN": 1.08}, "phonon_energy_meV": {"HSE06": 48, "DD-r²SCAN": 50, "HISS": 50, "r²SCAN": 47}, "Huang_Rhys_factor": {"HSE06": 22.0, "DD-r²SCAN": 23.0, "HISS": 23.0, "r²SCAN": 20.0}}, {"charge": -1, "net_spin_μB": 1, "structure_in_HSE06": "One Si lies 0.84 Å from a 7-fold site of Hf, with 2 O at 1.69 to 1.73 Å and 1 Hf at 2.75 Å. A 3-fold site of O is empty, 1.42 Å from the Si.", "relaxation_is_a_rough_one_from_an_extended_curve_in": "HSE06 and r²SCAN", "relaxation_energy_eV": {"HSE06": 1.52, "DD-r²SCAN": 1.61, "HISS": 1.67, "r²SCAN": 1.4}, "phonon_energy_meV": {"HSE06": 25, "DD-r²SCAN": 26, "HISS": 26, "r²SCAN": 25}, "Huang_Rhys_factor": {"HSE06": 54.0, "DD-r²SCAN": 55.0, "HISS": 57.0, "r²SCAN": 49.0}}], "electron_capture": {"reaction": "Si_Hf–v_O(0) + e⁻ → Si_Hf–v_O(-1)", "centre": "neutral", "energy_released_eV": {"HSE06": 1.15, "DD-r²SCAN": 1.6, "HISS": 1.37, "r²SCAN": 0.91}, "barrier_rests_on_an_extended_curve_in": "HSE06, DD-r²SCAN, HISS and r²SCAN", "barrier_on_the_curves_eV": {"HSE06": 0.06, "DD-r²SCAN": 0.0, "HISS": 0.05}, "Marcus's_barrier_eV": {"HSE06": 0.01, "DD-r²SCAN": 0.01, "HISS": 0.0, "r²SCAN": 0.02}, "absorbed_light_that_frees_the_carrier_eV": {"HSE06": 2.35, "DD-r²SCAN": 2.83, "HISS": 2.66, "r²SCAN": 1.99}, "doubts_on_the_cross_section": "A value over 2.7e-14 cm² passes what s-wave scattering allows at 300 K, so it only shows that the capture is very fast.", "direct_multiphonon_cross_section_at_300_K_cm²": {"HSE06": 1.1e-14, "DD-r²SCAN": 6.1e-14, "HISS": 1.5e-14, "r²SCAN": 1.6e-15}, "its_range_among_the_hybrids_in_decades": 0.7, "in_HSE06": {"coupling_eV_per_u½Å": 0.025, "coupling_taken_at": "Si_Hf–v_O(-1)", "Sommerfeld_factor_at_300_K": 1.0, "coefficient_at_300_K_cm³_per_s": 1.1e-07, "cross_section_cm²": {"150 K": 1.1e-14, "450 K": 1.2e-14}, "its_activation_energy_near_300_K_eV": 0.0}}, "hole_capture": {"reaction": "Si_Hf–v_O(-1) + h⁺ → Si_Hf–v_O(0)", "centre": "attractive", "energy_released_eV": {"HSE06": 4.57, "DD-r²SCAN": 4.98, "HISS": 5.21, "r²SCAN": 3.68}, "barrier_on_the_curves_eV": {"HSE06": "over 2.5", "DD-r²SCAN": "over 2.5", "HISS": "over 2.5", "r²SCAN": "over 2.5"}, "Marcus's_barrier_eV": {"HSE06": 1.9, "DD-r²SCAN": 2.23, "HISS": 2.36, "r²SCAN": 1.2}, "emitted_light_eV": {"HSE06": 3.37, "DD-r²SCAN": 3.75, "HISS": 3.92, "r²SCAN": 2.6}, "its_width_at_0_K_eV": {"HSE06": 0.38, "DD-r²SCAN": 0.39, "HISS": 0.39, "r²SCAN": 0.38}, "doubts_on_the_cross_section": "In HSE06 the capture releases over three times its relaxation energy, where one vibration gives far too little, and other routes usually take over. An attractive centre often captures much faster through its hydrogen-like states.", "direct_multiphonon_cross_section_at_300_K_cm²": {"HSE06": "under 1e-24", "DD-r²SCAN": "under 1e-24", "HISS": "under 1e-24", "r²SCAN": "under 1e-24"}, "in_HSE06": {"coupling_eV_per_u½Å": 0.024, "coupling_taken_at": "Si_Hf–v_O(-1)", "Sommerfeld_factor_at_300_K": 15.0}}, "agreement_between_methods": {"the_level_lies": {"in the gap's upper half": "HSE06, DD-r²SCAN, HISS and r²SCAN"}, "the_lower_barrier_on_the_curves_is": {"the electron's": "HSE06, DD-r²SCAN, HISS and r²SCAN"}, "the_electron's_capture_is": {"not inverted": "HSE06, DD-r²SCAN, HISS and r²SCAN"}, "the_hole's_capture_is": {"inverted": "HSE06, DD-r²SCAN, HISS and r²SCAN"}, "range_of_λ_among_the_hybrids_as_percent_of_its_mean": 8}, "atoms_in_HSE06": {"orbital_that_takes_the_carrier": "By Löwdin's projections at x = 0.5 and one k-point, which can make like atoms differ, it has 46% on Si1 (mostly p), 18% on Hf2 (mostly d) and 8% on Hf1 (mostly d), and 2% on the half of the atoms that is furthest from the defect.", "bonds_and_near_distances_that_change_most_Å_from_0_to_-1": ["O3–Si1 1.815 → 2.987", "Hf1–Si1 4.052 → 3.407", "Hf5–O3 2.432 → 2.128", "Hf3–O3 2.301 → 2.121", "Hf4–O3 2.237 → 2.057", "Hf2–Si1 2.893 → 2.750", "Hf2–Hf1 3.633 → 3.517", "Hf6–O9 2.288 → 2.199"], "shortest_distances_between_a_vacancy's_neighbours_Å": ["Hf–Si 2.89 → 2.75 (3.31 in the perfect crystal)", "Hf–Hf 3.63 → 3.52 (3.41 in the perfect crystal)", "Hf–Si 4.05 → 3.41 (3.91 in the perfect crystal)"], "columns": "atom | place at x = 0, in Å from the defect's middle | move to x = 1, in Å | moments at x = 0 and 1, in μB | Bader charges likewise", "nearest_atoms": ["Si1 | -0.65 0.70 0.06 | 0.41 -0.32 -0.25 | 0.00 0.47 | 1.91 1.28", "O1 | 0.00 1.91 -0.94 | 0.18 -0.12 -0.10 | 0.00 0.04 | -1.54 -1.55", "O2 | -0.13 1.25 1.61 | -0.12 -0.21 -0.20 | 0.00 0.03 | -1.53 -1.54", "O3 | -2.27 1.38 0.53 | -0.52 0.22 0.27 | 0.00 0.01 | -1.53 -1.37", "Hf1 | 1.88 -2.33 -0.85 | -0.04 0.08 0.06 | 0.00 0.05 | 2.73 2.69", "Hf2 | 1.43 -0.03 1.93 | 0.03 -0.01 0.00 | 0.00 0.16 | 2.67 2.59", "O4 | 2.73 -1.19 0.78 | 0.12 0.00 0.07 | 0.00 0.02 | -1.44 -1.44", "O5 | 1.06 -1.51 -2.58 | 0.00 -0.01 -0.02 | 0.00 0.00 | -1.37 -1.37", "O6 | 0.09 -3.23 -0.98 | -0.01 0.01 0.01 | 0.00 0.00 | -1.37 -1.37", "O7 | 0.19 -1.51 2.53 | 0.03 -0.03 -0.01 | 0.00 0.00 | -1.38 -1.38", "O8 | -2.28 -1.32 0.94 | 0.00 0.03 -0.01 | 0.00 0.02 | -1.36 -1.36", "Hf3 | -1.51 2.60 2.32 | -0.04 -0.09 -0.07 | 0.00 0.01 | 2.77 2.77", "Hf4 | -3.23 2.90 -0.81 | -0.01 -0.02 0.06 | 0.00 0.01 | 2.79 2.78", "Hf5 | -3.69 -0.11 1.82 | 0.00 0.07 -0.02 | 0.00 0.01 | 2.76 2.78", "O9 | -3.05 1.43 3.20 | -0.02 -0.03 0.12 | 0.00 0.00 | -1.42 -1.41", "Hf6 | -1.94 0.38 4.89 | -0.01 -0.01 0.01 | 0.00 0.00 | 2.77 2.77"]}, "curves_in_HSE06": {"columns": "x | Q in u½Å | the cell's energy in eV above its own minimum, of Si_Hf–v_O(0) | of Si_Hf–v_O(-1). Brackets mark a point that the curve leaves out, as one charge's electrons are changing their state there or before it, and a dash one that wasn't obtained.", "points": ["-0.38 | -2.07 | 2.690 | –", "-0.31 | -1.69 | 1.456 | –", "-0.23 | -1.23 | 0.607 | –", "-0.20 | -1.10 | 0.456 | (1.740)", "0.00 | 0.00 | 0.000 | (1.172)", "0.17 | 0.91 | 0.118 | 0.941", "0.33 | 1.81 | 0.321 | 0.702", "0.50 | 2.72 | 0.502 | 0.448", "0.67 | 3.62 | 0.643 | 0.218", "0.83 | 4.53 | 0.764 | 0.058", "1.00 | 5.43 | 0.909 | 0.000", "1.26 | 6.86 | 1.287 | 0.155", "1.51 | 8.22 | 1.916 | 0.607", "1.77 | 9.63 | 2.910 | 1.410", "2.04 | 11.07 | 4.335 | 2.623"]}, "host_crystal": {"primitive_cell_Å": ["5.1136 0.0000 -0.0068", "0.0000 5.1816 0.0000", "-0.8647 0.0000 5.2237"], "supercell_matrix": [[-1, 2, -1], [1, 2, 1], [2, -1, -1]], "nearest_image_Å": 12.4, "means_over_directions_in_r²SCAN": {"optical_permittivity": 4.55, "static_permittivity": 17.6, "mean_longitudinal_optical_phonon_meV": 83}, "masses_of_one_band_and_valley_in_HSE06": {"electron": {"density_of_states": 1.6, "harmonic_mean": 1.3}, "hole": {"density_of_states": 3.1, "harmonic_mean": 2.7}}}, "notes_on_the_results": {"notes_with_values_in_HSE06_unless_they_name_another_method": ["When the lowest Si_Hf–v_O(-1) was given a hole, it relaxed to a state 0.33 eV above the lowest Si_Hf–v_O(0).", "In HSE06, DD-r²SCAN, HISS and r²SCAN an atom moves by over 0.6 Å, so one straight vibration describes the change only roughly.", "In DD-r²SCAN the curves leave out one or more points at or between the minima, from where the energy or slope breaks from their trend, so barriers beyond that are less sure.", "In HISS the carrier changes its orbital on the defect between the minima. The curves keep to one orbital, so barriers beyond that change are less sure.", "In r²SCAN the bound on the hole's barrier holds only on this straight line. Two parabolas with the mean relaxation energy would cross at under half that height, so a bent path may be far lower."]}, "run_times": ["HSE06 relaxation and search for lower electronic states in our DFT code, 4 runs (143 atoms): 30 to 47 s each on one H100.", "HSE06 in our DFT code: both charges' relaxations, the points of both curves, and the searches for lower electronic states (143 atoms): 256 s on one H100.", "HSE06 relaxation of the perfect supercell, and band edges in the primitive cell, in our DFT code (144 atoms): 19 s on one H200.", "HSE06 electron–phonon couplings with the band edges in our DFT code (143 atoms): 159 s on one H100.", "DD-r²SCAN in our DFT code: both charges' relaxations, the points of both curves, and the searches for lower electronic states (143 atoms): 352 s on one H100.", "DD-r²SCAN relaxation of the perfect supercell, and band edges in the primitive cell, in our DFT code (144 atoms): 17 s on one H200.", "HISS in our DFT code: both charges' relaxations, the points of both curves, and the searches for lower electronic states (143 atoms): 308 s on one H100.", "HISS relaxation of the perfect supercell, and band edges in the primitive cell, in our DFT code (144 atoms): 49 s on one H200.", "r²SCAN in our DFT code: both charges' relaxations, the points of both curves, and the searches for lower electronic states (143 atoms): 1,729 s on 32 vCPUs (AMD EPYC 9755).", "r²SCAN relaxation of the perfect supercell, and band edges in the primitive cell, in our DFT code (144 atoms): 20 s on 32 vCPUs (AMD EPYC)."]}